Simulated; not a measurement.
{"formula": "Mn2CrF6", "space_group": "P4_2/mnm", "property": "lattice thermal conductivity", "of": {"temperature_K": 300}, "method": {"name": "harmonic phonons by finite displacements in r²SCAN+U", "program": "Our DFT code for the forces and phonopy 4.13 for the interpolation, with our own scripts for the force constants and sums", "known_error": "In our tests of r²SCAN, 11 of 136 crystals with a measured structure had an imaginary mode, and in 7 crystals whose lowest mode was at 20i to 73i cm⁻¹, VASP's lay within 9 cm⁻¹ of it."}, "notes": ["The remaining notes are on the crystal's structure and ground state.", "In our tests on five chlorides and bromides, the gap in r²SCAN with a U was up to 1.5 eV too narrow. We have tested no fluoride, whose gap may be several eV too narrow.", "r²SCAN+U can choose the wrong magnetic order, or give one to a crystal that really has none."], "caution": "Some of these results are doubtful; see the notes after them.", "structure": {"cell": {"a": 4.79, "c": 10.18}, "sites": [["Mn", "4e", 0, 0, 0.3334], ["Cr", "2a", 0, 0, 0], ["F", "4f", 0.2955, 0.2955, 0], ["F", "8j", 0.305, 0.305, 0.3309]], "relaxed_in": "r²SCAN+U (U = 1.7 eV on Mn and 1 eV on Cr)", "starting_structure": "a calculated one from the Alexandria database"}, "values": {"conductivity_W_per_m_K": null}, "ground_state": {"method": "r²SCAN+U", "program": "our DFT code", "energy_above_hull_meV_per_atom": 25, "magnetic_order": "antiferromagnetic"}, "notes_on_the_results": {"notes": ["No conductivity was calculated, since the Boltzmann equation needs every phonon to be real.", "There are imaginary modes at 6 of the 6 wavevectors that were calculated. The lowest calculated mode is 114i cm⁻¹ at M. It has 97% of its kinetic energy on F. F moves furthest. So the crystal would distort at 0 K, unless zero-point motion prevents it. Heat can make such a structure stable, which harmonic phonons can't show.", "The remaining notes are on the crystal's structure and ground state.", "The lowest calculated mixture of competing phases rests on the fitted energy of Cr, with which that metal's compounds are usually off by 0.1 eV for each of its atoms, and seldom by over 0.3. Alloys and other metal-rich compounds of Cr are left out in r²SCAN+U, and one of them might lower the mixture."]}, "run_times": {"this_property": ["Our DFT code, r²SCAN+U single point, 42 runs (spin-polarised): from 14 s (18 atoms, 128 k-points) to 80 s (36 atoms, 64 k-points) on 16 vCPUs (AMD EPYC), summing to 42 min.", "Our DFT code, PBEsol+U single point, 5 runs (18 atoms, spin-polarised): from 10 s (32 k-points, light settings) to 27 s (192 k-points) on 4 vCPUs (AMD EPYC), summing to 74 s.", "Our DFT code, PBEsol+U search for the lowest filling of the orbitals, 2 runs (18 atoms, 18 k-points, spin-polarised, light settings): 11 to 24 s each on 4 vCPUs (AMD EPYC).", "Our DFT code, PBEsol+U relaxation (18 atoms, 75 k-points, spin-polarised, 4 steps): 11 s on 16 vCPUs (AMD EPYC).", "Our DFT code, PBEsol+U single point with band energies, 2 runs (18 atoms, 192 k-points, spin-polarised): 15 s (bands at 32 k-points) and 17 s (bands at 66 k-points) on 16 vCPUs (AMD EPYC).", "Our DFT code, PBEsol+U DFPT permittivity and Born charges with their ground state (18 atoms, 64 k-points, further k-points of its own for the field's response, spin-polarised): 39 s on 16 vCPUs (AMD EPYC).", "phonopy, phonon spectrum and thermal properties from given force constants (18 atoms): 3 s on 4 vCPUs (AMD EPYC).", "phonopy, phonon density of states from given force constants (18 atoms): 2 s on 4 vCPUs (AMD EPYC).", "Together these used 12 vCPU-hours."]}}